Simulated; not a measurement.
{"formula": "CrNi3As4", "space_group": "P2/m", "property": "magnetic moments under pressure", "method": {"name": "r²SCAN, from cells of slightly less and more volume with the shape and atoms relaxed, at 0 K", "program": "dft", "known_error": "In our tests of r²SCAN on three strongly magnetic metals, the net moment's fall with pressure was within 12% of the measured one in two of them, but three times too small in YFe₂, and in 29 crystals whose d ln m/d ln V was 1 or more, another meta-GGA found no magnetic order in half, and typically differed by a factor of two in the rest."}, "notes": ["The remaining notes are on the crystal's structure and ground state.", "r²SCAN puts the magnetic metals Cr, Fe and Co too low in energy beside many of their compounds, so one that has been made can seem unstable, most of all where that element is among its competing phases.", "r²SCAN can give a metal moments that are too large, or that the real one lacks, and can choose the wrong order."], "caution": "The crystal's structure or ground state is in some doubt; see the notes after the results.", "structure": {"cell": {"a": 5.19, "b": 3.602, "c": 6.295, "beta": 90.04}, "sites": [["Cr", "1a", 0, 0, 0], ["Ni", "1d", 0.5, 0, 0], ["Ni", "1f", 0, 0.5, 0.5], ["Ni", "1h", 0.5, 0.5, 0.5], ["As", "2m", 0.2538, 0, 0.3405], ["As", "2n", 0.273, 0.5, 0.828]], "relaxed_in": "r²SCAN", "starting_structure": "a calculated one, made by putting other elements into a structure from the Materials Project or the Crystallography Open Database and relaxing it with the learned potential PET-OMat"}, "values": {"log_moment_slope_with_log_volume": 1.39, "hydrostatic_bulk_modulus_GPa": 129}, "ground_state": {"method": "r²SCAN", "program": "dft", "energy_above_hull_meV_per_atom": 43, "magnetic_order": "antiferromagnetic"}, "notes_on_the_results": {"notes": ["With 2% less and more volume (steps of 0.02 in ln V), and the shape and atoms relaxed, in the same magnetic order, the pressure changes by +2.70 and −2.46 GPa, which is a bulk modulus of 129 GPa. Each 1% of volume changes a by 0.33%, b by 0.34% and c by 0.32%, and the angles too.", "The integral of the spin density's size, which is 0.44 μB per atom, changes by −2.83% when squeezed and by +2.74% when stretched, so d ln m/d ln V is 1.39.", "The remaining notes are on the crystal's structure and ground state.", "The crystal's relaxation began in space group Pm with 8 atoms in the primitive cell, and ended within 0.03 Å of the higher symmetry of space group P2/m.", "In its magnetic order, a distortion shifts atoms by up to 0.04 Å, which is averaged out in the structure that is given."]}, "run_times": {"this_property": ["r²SCAN relaxation in a fixed cell, 7 runs (32 atoms, 192 k-points, spin-polarised): from 3.0 min (2 steps) to 5.1 min (4 steps) on 16 vCPUs (AMD EPYC), summing to 29 min."]}}